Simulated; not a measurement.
{"formula": "CaAg", "space_group": "Cmcm", "property": "phonon spectrum", "method": {"name": "harmonic phonons by finite displacements in r²SCAN", "program": "The DFT code for the forces and phonopy 4.13 for the interpolation, with our own scripts for the force constants and sums", "known_error": "In our tests on crystals that r²SCAN makes metals without moments, the entropy at 298 K was typically 2% from the measured one and at worst 13% too low (13 crystals), the highest optical frequency at Γ, without any longitudinal shift, typically 4% and at worst 14% (14), and the zone's boundary wasn't tested."}, "notes": ["The force constants are from frozen waves at 12 distinct wavevectors, on a superlattice that is at least 12 Å across.", "The electrons are smeared by 0.15 eV, which weakens any anomaly that comes from the Fermi surface.", "The sums over the modes are given whether or not the crystal survives to each temperature, and leave out anharmonicity, thermal expansion and the electrons' part.", "The k-points can move a metal's low modes far: in our tests a denser mesh raised one by half in one metal, and made a large imaginary one real in another.", "An instability that the Fermi surface causes between the calculated wavevectors could be missed, as could a weak one to a uniform strain.", "The Debye temperature is that of a Debye spectrum with the same mean frequency, and can lie far from the usual one, which rests on the sound waves.", "The dispersion's lines are in the reciprocal axes of the conventional cell, and run from Γ up to the wave that doubles the primitive cell. A point with * is interpolated, which is least sure for the lowest branches, and can make a real mode imaginary.", "Wavevectors q are in the reciprocal axes of the conventional cell. After ≡ comes the shortest equivalent one."], "values": {"has_imaginary_modes": false, "highest_frequency_cm-1": 178, "optical_frequencies_at_gamma_cm-1": [78, 96, 107, 129, 134, 138, 146, 165, 178], "frequencies_at_zone_boundary_cm-1": {"q = (1, 0, 0) ≡ (0, 1, 0)": [41, 47, 71, 73, 86, 98, 119, 143, 146, 153, 153, 157], "q = (1/2, 1/2, 1/2)": [42, 42, 71, 71, 96, 96, 132, 132, 157, 157, 170, 170], "q = (1/2, 1/2, 0)": [51, 67, 68, 70, 89, 121, 128, 129, 149, 152, 166, 175], "q = (0, 0, 1/2)": [65, 65, 70, 70, 102, 102, 135, 135, 139, 139, 158, 158], "q = (1, 0, 1/2) ≡ (0, 1, 1/2)": [69, 69, 70, 70, 98, 98, 123, 123, 132, 132, 169, 169]}, "dispersion_cm-1": {"(ζ, 0, 0)": {"ζ = 0": [0, 0, 0, 78, 96, 107, 129, 134, 138, 145, 165, 178], "ζ = 1/4*": [35, 47, 53, 76, 93, 114, 125, 128, 144, 158, 162, 176], "ζ = 1/2": [56, 60, 68, 70, 96, 121, 127, 128, 151, 152, 165, 175], "ζ = 3/4*": [49, 57, 62, 77, 99, 106, 137, 143, 145, 146, 155, 166], "ζ = 1": [41, 47, 71, 73, 86, 98, 119, 143, 146, 153, 153, 157]}, "(0, ζ, 0)": {"ζ = 0": [0, 0, 0, 78, 96, 107, 129, 134, 138, 145, 165, 178], "ζ = 1/4*": [14, 16, 26, 77, 97, 104, 132, 134, 134, 148, 164, 176], "ζ = 1/2": [26, 30, 49, 75, 97, 98, 127, 135, 137, 150, 160, 171], "ζ = 3/4*": [37, 42, 67, 73, 90, 98, 121, 139, 142, 152, 156, 163], "ζ = 1": [41, 47, 71, 73, 86, 98, 119, 143, 146, 153, 153, 157]}, "(0, 0, ζ)": {"ζ = 0": [0, 0, 0, 78, 96, 107, 129, 134, 138, 145, 165, 178], "ζ = 1/8*": [19, 22, 32, 78, 95, 105, 129, 136, 138, 145, 163, 176], "ζ = 1/4*": [37, 42, 59, 77, 92, 103, 129, 137, 142, 144, 156, 172], "ζ = 3/8*": [53, 58, 72, 75, 94, 103, 130, 137, 142, 145, 150, 166], "ζ = 1/2": [65, 65, 70, 70, 102, 102, 135, 135, 139, 139, 158, 158]}}, "density_of_states": {"bin_width_cm-1": 10, "percent_of_modes": [0, 0, 1, 2, 5, 6, 10, 9, 1, 9, 6, 3, 8, 9, 8, 9, 11, 4]}, "mean_frequency_cm-1": 111, "mean_frequency_by_element_cm-1": {"Ca": 140, "Ag": 82}, "debye_temperature_of_the_mean_frequency_K": 212, "widest_gap_cm-1": 8, "branch_groups": [{"branches": 4, "range_cm-1": [0, 78], "kinetic_energy_percent": {"Ag": 91}}, {"branches": 8, "range_cm-1": [86, 178], "kinetic_energy_percent": {"Ca": 70, "Ag": 30}}], "zero_point_energy_meV_per_atom": 20.6, "vibrational_free_energy_meV_per_atom": {"50 K": 19, "100 K": 13, "200 K": -15, "298 K": -54, "600 K": -219, "1000 K": -498}, "vibrational_entropy_J_per_K_mol_atoms": {"50 K": 7.0, "100 K": 18.3, "200 K": 33.6, "298 K": 43.2, "600 K": 60.4, "1000 K": 73.1}, "isochoric_heat_capacity_J_per_K_mol_atoms": {"50 K": 12.0, "100 K": 20.0, "200 K": 23.5, "298 K": 24.3, "600 K": 24.8, "1000 K": 24.9}, "isochoric_specific_heat_at_298_K_J_per_g_K": 0.328, "mean_on_site_force_constant_N_per_m": {"Ca": 48, "Ag": 49}, "rms_displacement_along_one_axis_at_298_K_Å": {"Ca": 0.124, "Ag": 0.129}, "rms_displacement_along_one_axis_at_0_K_Å": {"Ca": 0.058, "Ag": 0.047}, "rms_displacement_by_axis_at_298_K_Å": {"Ca": {"a": 0.123, "b": 0.12, "c": 0.128}, "Ag": {"a": 0.147, "b": 0.125, "c": 0.113}}}, "structure": {"cell": {"a": 4.103, "b": 11.287, "c": 4.63}, "sites": [["Ca", "4c", 0, 0.1416, 0.25], ["Ag", "4c", 0, 0.4267, 0.25]], "relaxed_in": "r²SCAN", "starting_structure": "a measured one from the Crystallography Open Database"}, "ground_state": {"method": "r²SCAN", "program": "dft", "energy_above_hull_meV_per_atom": 0, "magnetic_order": "none"}, "notes_on_the_results": {"notes": ["The zone's boundary is listed only where a wave doubles the cell. The softest mode there has 84% of its kinetic energy on Ag and 16% on Ca, and moves the atoms mostly along a. Ag moves furthest."]}, "run_times": {"this_property": ["r²SCAN single point (4 atoms, 1,536 k-points): 25 s on 4 vCPUs (Intel Xeon).", "r²SCAN single point, 42 runs: from 14 s (4 atoms, 1,536 k-points) to 6.7 min (16 atoms, 384 k-points) on 16 vCPUs, summing to 78 min.", "phonopy, phonon spectrum and thermal properties from given force constants (4 atoms): 1 s on 4 vCPUs (Intel Xeon).", "phonopy, phonon density of states from given force constants (4 atoms): 1 s on 4 vCPUs (Intel Xeon).", "phonopy, phonon dispersion from given force constants (4 atoms): 1 s on 4 vCPUs (Intel Xeon).", "Together these used 21 vCPU-hours."]}}